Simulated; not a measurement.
{"formula": "Ba3Sn2O7", "space_group": "I4/mmm", "property": "lattice thermal conductivity", "of": {"temperature_K": 300}, "method": {"name": "the phonons' Boltzmann equation with three-phonon, four-phonon and isotope scattering, and wave-like tunnelling between branches, on forces from r²SCAN", "program": "The DFT code, phono3py 4.13 and FourPhonon 1.3, with our own scripts for the force constants", "known_error": "In our test of r²SCAN near 300 K on 44 crystals that are bonded in three dimensions, it lay typically 13% above single crystals' measured values and 50% above polycrystals', and one in ten was off by a factor of 2."}, "notes": ["The crystal is taken as perfectly ordered, and any mixing of its elements on one kind of site, as in a solid solution, would usually lower the conductivity, and greatly if their masses differ widely.", "The conductivity is a mean over directions, for the perfect lattice as it is at 0 K, whether or not that survives to this temperature.", "The force constants were fitted to the forces in 76 randomly displaced supercells, with Born charges found by perturbation theory with r²SCAN.", "The strongest bonds set the cubic forces' share, which says little of a loosely held atom.", "The carriers' medians are weighted by the heat that each mode carries, and that of the free path needn't be the product of the other two. These medians follow whichever modes still carry the heat, so more scattering can raise them.", "Branches are counted from the lowest at each wavevector.", "The phonons' mesh has 726 wavevectors, and a listed mode's share of the heat is that of all its equivalent wavevectors together. The modes nearest Γ also stand for the longer waves that the mesh misses, so their shares, and those of the lowest frequencies, depend on the mesh.", "Tunnelling between branches is in the conductivity, and is left out of the shares of the heat and of the medians.", "The grains' walls are taken to scatter every phonon. The values by axis within one grain have the bulk crystal's tunnelling.", "An element's sites are numbered in the order in which the structure lists them.", "Wavevectors q are in the reciprocal axes of the conventional cell.", "The values leave out spin–orbit coupling.", "The remaining notes are on the crystal's structure and ground state.", "The gap in r²SCAN is typically 20 to 30% too narrow, by our tests."], "values": {"conductivity_W_per_m_K": 5.3, "conductivity_by_axis_W_per_m_K": {"a": 6.2, "b": 6.2, "c": 3.4}, "isotopically_pure_conductivity_W_per_m_K": 5.3, "conductivity_in_100_nm_grains_W_per_m_K": 3.5, "conductivity_by_axis_within_one_100_nm_grain_W_per_m_K": {"a": 4.4, "b": 4.4, "c": 1.8}, "frequency_below_which_heat_is_carried_in_100_nm_grains_cm-1": {"50%": 84, "90%": 299}, "percent_of_heat_by_the_lowest_three_branches_in_100_nm_grains": 47, "lattice_thermal_diffusivity_mm2_per_s": 2.3, "isochoric_heat_capacity_MJ_per_m3_K": 2.25, "heat_carriers": {"median_free_path_nm": 35, "median_speed_km_per_s": 2.9, "median_lifetime_ps": 12, "percent_of_heat_capacity_that_carries_half_the_heat": 0.74}, "frequency_below_which_heat_is_carried_cm-1": {"50%": 57, "90%": 265}, "percent_of_heat_by_frequency_cm-1": {"0 to 50": 45, "50 to 100": 26, "100 to 150": 8, "150 to 200": 8, "200 to 250": 3, "250 to 300": 4, "300 to 350": 2, "over 350": 4}, "percent_of_heat_by_branch": {"1": 21, "2": 21, "3": 22, "4": 2, "5": 2, "6": 1, "7 to 36": 30}, "modes_that_carry_the_most_heat": [{"branch": 3, "at": "q = (1/11, 0, 1/3)", "equivalent_wavevectors": 8, "frequency_cm-1": 48, "speed_km_per_s": 5.2, "lifetime_ps": 34, "percent_of_heat": 7.3}, {"branch": 3, "at": "q = (1/11, 0, 0)", "equivalent_wavevectors": 4, "frequency_cm-1": 41, "speed_km_per_s": 5.4, "lifetime_ps": 33, "percent_of_heat": 4.9}, {"branch": 1, "at": "q = (1/11, 0, 0)", "equivalent_wavevectors": 4, "frequency_cm-1": 21, "speed_km_per_s": 3.1, "lifetime_ps": 78, "percent_of_heat": 3.8}, {"branch": 2, "at": "q = (1/11, 0, 1/3)", "equivalent_wavevectors": 8, "frequency_cm-1": 29, "speed_km_per_s": 3.1, "lifetime_ps": 41, "percent_of_heat": 3.2}, {"branch": 2, "at": "q = (1/11, 0, 0)", "equivalent_wavevectors": 4, "frequency_cm-1": 25, "speed_km_per_s": 3.3, "lifetime_ps": 53, "percent_of_heat": 2.9}, {"branch": 3, "at": "q = (0, 0, 1/3)", "equivalent_wavevectors": 2, "frequency_cm-1": 29, "speed_km_per_s": 5.6, "lifetime_ps": 54, "percent_of_heat": 2.6}, {"branch": 3, "at": "q = (1/11, 1/11, 1/3)", "equivalent_wavevectors": 8, "frequency_cm-1": 62, "speed_km_per_s": 4.8, "lifetime_ps": 14, "percent_of_heat": 2.3}, {"branch": 1, "at": "q = (1/11, 0, 1/3)", "equivalent_wavevectors": 8, "frequency_cm-1": 28, "speed_km_per_s": 3.0, "lifetime_ps": 30, "percent_of_heat": 2.2}], "heat_capacity_weighted_anharmonic_linewidth_percent_of_frequency": 2.3, "cubic_forces_at_classical_thermal_displacements_percent_of_harmonic": 15, "four_phonon_percent_of_heat_carrying_phonons_scattering": 9, "tunnelling_percent_of_conductivity": 5}, "structure": {"cell": {"a": 4.148, "c": 21.564}, "sites": [["Ba", "2a", 0, 0, 0], ["Ba", "4e", 0, 0, 0.1853], ["Sn", "4e", 0, 0, 0.4038], ["O", "2b", 0, 0, 0.5], ["O", "4e", 0, 0, 0.3084], ["O", "8g", 0, 0.5, 0.0952]], "relaxed_in": "r²SCAN", "starting_structure": "a calculated one from the Open Quantum Materials Database"}, "ground_state": {"method": "r²SCAN", "program": "dft", "energy_above_hull_meV_per_atom": 0, "magnetic_order": "none"}, "notes_on_the_results": {"notes": ["The conductivity would be 11% higher without four-phonon scattering, and 1% lower in the relaxation-time approximation.", "Our own correction for the longest sound waves, which phono3py's mesh samples poorly, gives 14% of the conductivity.", "Tunnelling isn't calculated again for the mean values without four-phonon scattering, with one isotope of each element and in grains, but is held at 0.29 W/(m K).", "By the fitted force constants, the lowest optical mode at Γ is 73 cm⁻¹, moving the atoms mostly perpendicular to c, with 71% of its kinetic energy on Ba (71% on Ba2) and 21% on Sn; and the lowest mode of the waves that double the cell, at the zone-boundary point q = (0, 0, 1), is 36 cm⁻¹, moving the atoms mostly perpendicular to c, with 50% of its kinetic energy on Ba (28% on Ba1 and 22% on Ba2), 35% on Sn and 15% on O. Under 40 cm⁻¹ the fit can be off by tens of cm⁻¹, and can hide a weak instability.", "A separate calculation of its harmonic spectrum, by frozen waves, found no imaginary mode at its own wavevectors."]}, "run_times": {"this_property": ["Drawing of randomly displaced supercells: 1 s on 4 vCPUs (AMD EPYC).", "r²SCAN single point, 40 runs: from 10 s (48 atoms, 3 k-points) to 21 s (36 atoms, 12 k-points) on 4 vCPUs (AMD EPYC), summing to 11 min.", "r²SCAN single point, 40 runs: from 8 s (48 atoms, 2×2×2 k-mesh) to 22 s (60 atoms, 2×2×2 k-mesh) on 16 vCPUs (AMD EPYC), summing to 7.7 min.", "r²SCAN DFPT permittivity and Born charges with their ground state (12 atoms, 100 k-points, further k-points of its own for the field's response): 11 s on 16 vCPUs (AMD EPYC).", "phono3py and FourPhonon, phonon Boltzmann transport with three-phonon scattering and randomly sampled four-phonon processes, after a fit of force constants to given forces (12 atoms, 726 three-phonon q-points): 4.2 min on 16 vCPUs (AMD EPYC).", "Together these used 3.9 vCPU-hours."]}}